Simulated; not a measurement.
{"formula": "Fe(C3H6O)2(SCN)2", "space_group": "P-1", "property": "electronic permittivity and Born charges", "method": {"name": "HSE06 perturbation theory, with the ions held, on the structure from r²SCAN+rVV10, in its magnetic order", "program": "dft", "known_error": "In our tests of HSE06 on 15 magnetic insulators, beside four in which it gave no value or didn't finish, the electronic permittivity was typically 6% from the measured one, and no crystal's mean error was much over 10%, except in two compounds of Eu, whose values were 20 and 51% too high, but no tested crystal was molecular or hydrogen-bonded or was made of layers or chains."}, "notes": ["The indices and the reflectance, at normal incidence, hold well below the gap and above the vibrations, and the polarisability is by Clausius and Mossotti's relation. A single permittivity is a mean over directions, and the single index and the reflectance follow from the mean electronic permittivity. The principal indices are listed lowest first, and the birefringence is their spread.", "Tensors have x along a and y in the plane of a and b, and a Born tensor is that of the atom at its site's listed position, with a row for each direction of the field. An element's sites are numbered in the structure's order.", "The structure's stability wasn't tested in HSE06.", "The remaining notes are on the crystal's structure and ground state.", "Without a U, the gap in r²SCAN+rVV10 of a compound with moments on an open d shell can be several times too narrow.", "r²SCAN+rVV10 can choose the wrong magnetic order, or give one to a crystal that really has none."], "caution": "Some of these results are doubtful; see the notes after them.", "values": {"electronic_permittivity": 2.8, "refractive_index": 1.67, "principal_refractive_indices": [1.552, 1.608, 1.848], "birefringence": 0.296, "reflectance_below_the_gap": 0.064, "electronic_polarisability_Å3_per_formula_unit": 26.6, "electronic_permittivity_tensor": [[3.38, -0.11, -0.14], [-0.11, 2.48, -0.07], [-0.14, -0.07, 2.54]], "born_charges_e": [{"site": "N", "mean": -1.19, "tensor": [[-2.38, 0.11, 0.59], [0.07, -0.57, -0.04], [0.44, 0, -0.62]]}, {"site": "H1", "mean": 0.15, "tensor": [[0.17, 0.09, 0.06], [-0.02, 0.23, 0.01], [0.05, -0.02, 0.05]]}, {"site": "H2", "mean": 0.09, "tensor": [[0.04, 0.01, -0.03], [-0.01, 0.15, 0.09], [-0.01, 0.03, 0.09]]}, {"site": "H3", "mean": 0.06, "tensor": [[0, 0.05, 0.01], [0.01, 0.07, 0.04], [0.03, -0.01, 0.12]]}, {"site": "H4", "mean": 0.11, "tensor": [[0.1, -0.02, 0.1], [0.01, 0.07, -0.03], [0.01, 0.01, 0.16]]}, {"site": "H5", "mean": 0.07, "tensor": [[0.03, 0.01, 0.05], [0.01, 0.13, 0.03], [0.03, 0.01, 0.04]]}, {"site": "H6", "mean": 0.13, "tensor": [[0.06, -0.05, 0.04], [0, 0.16, -0.08], [0.02, -0.1, 0.17]]}, {"site": "Fe", "mean": 2.32, "tensor": [[2.66, -0.17, 0.69], [-0.02, 2.53, -0.22], [0.1, -0.44, 1.79]]}, {"site": "C1", "mean": -0.31, "tensor": [[-0.14, -0.18, 0.07], [-0.16, -0.57, 0.2], [0.09, 0.29, -0.21]]}, {"site": "C2", "mean": 1.25, "tensor": [[1.54, -0.08, 0.07], [-0.38, 1.34, -0.88], [0.31, -0.85, 0.88]]}, {"site": "C3", "mean": -0.32, "tensor": [[-0.64, -0.04, -0.15], [0.1, -0.15, 0.08], [-0.14, 0.09, -0.17]]}, {"site": "C4", "mean": 0.92, "tensor": [[2.66, -0.27, -0.94], [-0.14, -0.04, 0.04], [-0.75, 0.08, 0.15]]}, {"site": "O", "mean": -1.3, "tensor": [[-1.18, 0.38, -0.3], [0.48, -1.73, 0.72], [-0.35, 0.76, -0.98]]}, {"site": "S", "mean": -0.83, "tensor": [[-1.58, 0.06, 0.09], [0.04, -0.34, -0.07], [0.22, -0.06, -0.56]]}]}, "structure": {"cell": {"a": 5.646, "b": 7.476, "c": 7.644, "alpha": 108.08, "beta": 100.25, "gamma": 96.9}, "sites": [["N", "2i", 0.24, 0.895, 0.8428], ["H", "2i", 0.0359, 0.5577, 0.7559], ["H", "2i", 0.1505, 0.6199, 0.4453], ["H", "2i", 0.1558, 0.3534, 0.6432], ["H", "2i", 0.3975, 0.5421, 0.1676], ["H", "2i", 0.406, 0.7295, 0.0651], ["H", "2i", 0.4795, 0.7825, 0.3141], ["Fe", "1a", 0, 0, 0], ["C", "2i", -0.0081, 0.4027, 0.6805], ["C", "2i", 0.103, 0.6916, 0.1941], ["C", "2i", 0.3613, 0.6854, 0.1798], ["C", "2i", 0.4136, 0.8583, 0.7847], ["O", "2i", 0.0322, 0.2313, 0.893], ["S", "2i", 0.3421, 0.1925, 0.2914]], "relaxed_in": "r²SCAN+rVV10", "starting_structure": "a measured one from the Crystallography Open Database"}, "ground_state": {"method": "r²SCAN+rVV10", "program": "dft", "energy_above_hull_meV_per_atom": 219, "magnetic_order": "ferromagnetic", "kind_of_order_is_decided_in_this_method": false}, "notes_on_the_results": {"notes": ["Where the gap without exact exchange is narrow or closed, as it is here, HSE06's electronic permittivity can be far off.", "The remaining notes are on the crystal's structure and ground state.", "Its volume ends 5% smaller than in the measured structure from which it began. The calculation leaves out thermal and zero-point expansion.", "The magnetic order is undecided, since the lowest states are too close to rank with confidence."]}, "run_times": {"this_property": ["HSE06 single point (27 atoms, 36 k-points, spin-polarised): 73 s on 16 vCPUs (Intel Xeon).", "HSE06 DFPT permittivity and Born charges with their ground state (27 atoms, 36 k-points, further k-points of its own for the field's response, spin-polarised): 12 min on 32 vCPUs (Intel Xeon).", "Together these used 6.9 vCPU-hours."]}}